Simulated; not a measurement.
{"formula": "Sr5ZnIn2", "space_group": "Pbam", "property": "Bader charges", "method": {"name": "r²SCAN, with Bader's analysis of the density", "program": "our DFT code", "known_error": "In our tests on over 100 crystals, our DFT code's and VASP's mean charges of an element differed by 0.01 e in the median, and by about 0.3 e at most, in perchlorates, where our DFT code's match a calculation with all the electrons."}, "notes": ["Sites are numbered by element in the order of the structure's list, and are given only where an element's atoms differ by 0.05 e or more.", "A Bader charge is not an oxidation state: in a salt it's usually smaller, and in an alloy it also counts how the atoms share the space.", "Our own script averages the atoms' charges, and gives any maximum of the density on a bond between two like atoms of a non-metal or metalloid to those atoms.", "Electrons between the atoms, as in an electride, count as an atom's unless the density has a maximum there."], "values": {"mean_charges_e": {"Sr": 1.17, "Zn": -1.78, "In": -2.04}, "charges_of_unlike_sites_e": {"Sr1": 1.23, "Sr2": 1.11, "Sr3": 1.21}, "mean_basin_volumes_Å3": {"Sr": 25.0, "Zn": 48.6, "In": 58.6}}, "structure": {"cell": {"a": 7.375, "b": 13.797, "c": 5.717}, "sites": [["Sr", "2a", 0, 0, 0], ["Sr", "4g", 0.1384, 0.2826, 0], ["Sr", "4h", 0.1621, 0.6063, 0.5], ["Zn", "2c", 0, 0.5, 0], ["In", "4h", 0.1356, 0.8697, 0.5]], "relaxed_in": "r²SCAN", "starting_structure": "a calculated one from the Alexandria database"}, "ground_state": {"method": "r²SCAN", "program": "our DFT code", "energy_above_hull_meV_per_atom": 48, "magnetic_order": "none"}, "run_times": {"this_property": ["Our DFT code, r²SCAN single point with Bader charges (16 atoms, 168 k-points): 21 s on 16 vCPUs (AMD EPYC)."]}}